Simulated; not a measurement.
{"formula": "YCu2Si2", "space_group": "I4/mmm", "property": "surface energy and work function", "of": {"face": "(1 0 1)", "termination": "half a plane of Y, with Cu at 0.92 Å beneath it as cut"}, "method": {"name": "r²SCAN on a slab", "program": "dft", "known_error": "In our r²SCAN tests, work functions were 0.2 eV too low on average and up to 0.7 (37 faces of 16 crystals), and five elements' mean surface energies within 21% of measurement; compounds' are untested."}, "notes": ["The surface stress is rough: in our test on one face of a metal, it went from 0.8 to 1.9 N/m with the mesh and the thickness.", "The cut leaves half of one plane on each side, and a face that ends in a whole plane can have very different values.", "The cut breaks 18.9 Y–Cu (3.17 Å), 18.9 Y–Si (3.04 Å), 9.4 Cu–Cu (2.80 Å) and 9.4 Cu–Si (2.37 Å) bonds per nm², for the two new faces together.", "The slab is bare and stoichiometric. A learned potential (PET-OMat) chose its cut and starting positions, from which r²SCAN relaxed it. A reconstruction may have been missed, and no other thickness was tried."], "structure": {"cell": {"a": 3.963, "c": 9.922}, "sites": [["Y", "2a", 0, 0, 0], ["Cu", "4d", 0, 0.5, 0.25], ["Si", "4e", 0, 0, 0.3816]], "relaxed_in": "r²SCAN", "starting_structure": "a calculated one from the Materials Project", "slab": {"atoms": 40, "thickness_A": 14.7, "surface_cell": {"a": 3.96, "b": 10.68, "gamma": 90.0}}}, "values": {"surface_energy_J_per_m2": 1.69, "work_function_eV": 3.15, "tensile_surface_stress_averaged_over_directions_N_per_m": 0.7, "outer_atoms_move_out_from_slab_middle_A": {"Y": -0.28}}, "ground_state": {"method": "r²SCAN", "program": "dft", "energy_above_hull_meV_per_atom": 0, "magnetic_order": "none"}, "notes_on_the_results": {"notes": ["Another cut of this face gives 1.78 J/m², as the mean of its two sides."]}, "run_times": {"this_property": ["The learned potential PET-OMat, first guess at the structure, which DFT may not use (5 atoms): 13 s on 4 vCPUs (Intel Xeon).", "The learned potential PET-OMat, screening and relaxations of candidate slabs, 3 runs (at most 112 atoms): from 28 s (1 face) to 2.4 min (13 faces) on 16 vCPUs, summing to 3.3 min.", "r²SCAN relaxation in a fixed cell, 5 runs (cell with vacuum): from 15 s (15 atoms, 100 k-points, 4 steps) to 57 s (30 atoms, 50 k-points, 5 steps) on 16 vCPUs (AMD EPYC), summing to 3.3 min.", "r²SCAN single point, 6 runs: from 17 s (10 atoms, 1,372 k-points) to 57 s (40 atoms, 84 k-points, cell with vacuum) on 16 vCPUs (AMD EPYC), summing to 3.8 min.", "r²SCAN single point, 4 runs: from 13 s (5 atoms, 14×14×14 k-mesh) to 46 s (5 atoms, 3,528 k-points) on 4 vCPUs (AMD EPYC), summing to 2.4 min.", "Together these used 2.9 vCPU-hours.", "These runs were for 5 cuts of its faces together."]}}